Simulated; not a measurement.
{"material": "amorphous Ta₈₂Ti₁₈ oxide", "family": "amorphous high-κ oxides", "design": {"base": "Ta", "second": "Ti", "second_percent": 18, "third": null, "third_percent": 0, "fourth": null, "fourth_percent": 0, "nitrogen": 0}, "nominal_atomic_percent": {"O": 70.67, "Ta": 24.05, "Ti": 5.28}, "method": "One cell of this glass, which learned potentials quenched from the melt and DFT then relaxed. One cell's values scatter about the glass's. Springs kept the hot anions from pairing. So fast a quench leaves more disorder than a real glass has, and the composition may really crystallise or unmix. VASP then calculated the cells in r²SCAN+rVV10 at one k-point, without spin. A cell counts as relaxed if no force is over 0.15 eV/Å. A learned potential proposes how the ions follow a strain or a field, and directions in which it slides are pinned. That can leave one cell's modulus a fifth too high. The moduli are Voigt's averages, an upper bound. Neighbours are counted within 1.32 times the cation's usual distance to its three nearest anions, and their means are over the cations. The mean bond length averages each kind of bond's median. The formation energy is from the elements' crystals and molecules, whose runs had their own cutoff and k-meshes, with no correction. The electrons' responses are plain r²SCAN's. The spectrum is of independent electrons on a finer mesh, with the empty bands raised by HSE06's shift. Tauc's line is fitted where α is 30,000 to 200,000 per cm, and no gap is given where it ends well below the cells' lowest transitions. The index is at 633 nm, from ε∞ in a finite field, with that spectrum's dispersion.", "check_against_measurements": {"summary": "Against measurements on dense films and bulk glasses of oxides and oxynitrides, this method's mean error, and its root-mean-square error in a change, were: density 1% low and 5% (45 cases); Young's modulus 18% low and 21% (29 cases); index 1% high and 3% (34 cases); dielectric constant κ 3% low and 37% (76 cases); Tauc gap 13% low and 23% (31 cases, and 1 with no value). Over amorphous materials of all sorts, they were 1% high and 2% for 50 bond lengths, and 1% high and 13% for 53 coordination numbers. No formation energy or thermal conductivity was compared.", "properties": {"density": {"bar": "met", "least_change_taken_as_resolved": "12%"}, "Young's modulus": {"bar": "missed, with an error in a change of 21% (23% among films), against a bar of 11% and 64% for predicting no change", "least_change_taken_as_resolved": "26%"}, "refractive index": {"bar": "missed, with an error in a change of 4.1% among films, against a bar of 3.5% and 19% for predicting no change", "least_change_taken_as_resolved": "7%"}, "dielectric constant κ": {"bar": "missed, with an error in a change of 37% (45% among films), against a bar of 15% and 90% for predicting no change", "least_change_taken_as_resolved": "57%"}, "Tauc gap": {"bar": "missed, with an error in a change of 23%, against a bar of 9% and 39% for predicting no change", "least_change_taken_as_resolved": "26%"}, "mean bond length": {"bar": "missed, with an error in a change of 2.7% among films, against a bar of 2% and 22% for predicting no change", "least_change_taken_as_resolved": "4%"}, "mean coordination number": {"bar": "missed, with an error in a change of 13% (15% among films), against a bar of 10% and 69% for predicting no change", "least_change_taken_as_resolved": "17%"}}}, "atoms_in_the_cell": {"O": 72, "Ta": 24, "Ti": 6}, "density_g_per_cm3": 6.925, "youngs_modulus_gpa": 105.308, "mean_coordination": 5.767, "mean_bond_length_angstrom": 1.96, "formation_energy_ev_per_atom": -3.086, "static_dielectric_constant": 18.969, "refractive_index": 2.142, "tauc_gap_ev": 4.54, "bulk_modulus_gpa": 75.589, "shear_modulus_gpa": 41.532, "electronic_dielectric_constant": 4.391, "hse06_gap_between_levels_at_gamma_ev": 4.458, "failures": [], "structure_from_the_learned_potential": {"cubic_cell_side_angstrom": 11.22, "positions_angstrom": {"O": [[7.683, 0.706, 7.293], [5.781, 3.66, 8.951], [7.43, 10.641, 5.001], [0.307, 7.719, 3.657], [9.782, 2.117, 8.094], [3.508, 9.102, 7.866], [1.906, 10.897, 6.488], [5.343, 0.812, 1.184], [3.675, 2.291, 10.909], [4.438, 10.516, 5.611], [5.323, 6.302, 9.875], [8.347, 1.154, 9.855], [7.831, 5.948, 10.808], [1.346, 9.954, 4.049], [2.774, 6.5, 9.073], [3.661, 2.971, 2.352], [7.814, 10.634, 0.534], [9.807, 4.93, 7.486], [3.187, 0.566, 8.904], [9.656, 4.403, 4.825], [9.742, 10.712, 2.602], [1.672, 7.087, 0.171], [4.651, 5.276, 3.121], [0.933, 8.245, 7.582], [9.851, 10.02, 10.076], [3.296, 0.413, 3.179], [7.372, 5.984, 7.747], [6.393, 9.494, 6.945], [5.933, 1.612, 5.029], [1.249, 4.391, 0.866], [1.345, 9.418, 9.844], [3.641, 5.425, 0.731], [9.222, 1.965, 4.301], [9.201, 8.924, 7.584], [0.761, 3.355, 6.095], [10.323, 2.887, 2.295], [10.585, 7.315, 9.797], [2.183, 5.582, 6.473], [7.658, 1.056, 2.516], [2.755, 8.716, 2.228], [2.344, 6.13, 3.38], [3.791, 8.464, 10.992], [7.691, 2.816, 0.823], [8.468, 4.925, 2.254], [4.531, 7.03, 6.906], [1.299, 3.868, 3.488], [0.269, 2.282, 9.831], [1.551, 1.784, 1.328], [6.868, 6.97, 2.275], [3.048, 3.252, 8.22], [2.778, 10.898, 0.526], [4.451, 7.813, 4.087], [0.254, 9.42, 1.347], [8.849, 7.087, 5.685], [10.176, 4.091, 10.941], [6.581, 8.029, 5.062], [2.953, 2.01, 5.549], [8.238, 3.777, 9.237], [0.098, 10.877, 8.316], [4.445, 4.068, 5.813], [7.406, 3.455, 6.636], [5.397, 1.529, 7.616], [0.511, 4.997, 9.254], [10.373, 0.866, 0.244], [9.636, 9.595, 4.84], [6.03, 1.436, 9.952], [2.725, 8.308, 5.633], [8.892, 8.335, 1.195], [6.727, 3.417, 3.566], [0.632, 1.276, 4.351], [10.304, 6.319, 1.093], [6.807, 5.395, 5.03]], "Ta": [[10.255, 3.824, 8.99], [2.875, 4.653, 2.257], [2.131, 9.161, 0.46], [6.031, 0.27, 6.299], [8.205, 8.89, 5.935], [3.493, 1.246, 1.457], [10.255, 0.796, 9.463], [10.733, 8.784, 8.738], [6.789, 5.275, 9.324], [7.019, 1.083, 0.395], [11.149, 3.11, 4.429], [4.864, 8.606, 5.937], [2.262, 0.46, 4.78], [9.602, 9.941, 0.79], [0.092, 2.641, 0.691], [2.699, 3.689, 6.489], [5.875, 6.498, 3.725], [2.21, 10.395, 8.259], [8.283, 3.113, 2.632], [7.263, 2.16, 8.453], [2.254, 7.913, 3.815], [8.532, 5.265, 6.137], [0.297, 5.859, 11.02], [2.613, 7.166, 7.364]], "Ti": [[10.992, 9.404, 3.471], [6.085, 3.445, 5.299], [3.714, 6.704, 10.636], [8.426, 6.434, 1.204], [8.603, 0.328, 3.844], [4.234, 2.16, 9.274]]}}, "structure_relaxed_by_dft": {"cubic_cell_side_angstrom": 11.151, "positions_angstrom": {"O": [[7.614, 0.704, 7.224], [5.742, 3.683, 8.894], [7.322, 10.55, 4.95], [0.267, 7.657, 3.635], [9.726, 2.093, 8.019], [3.483, 9.012, 7.835], [1.864, 10.801, 6.462], [5.321, 0.776, 1.17], [3.651, 2.308, 10.856], [4.356, 10.45, 5.568], [5.33, 6.345, 9.766], [8.286, 1.135, 9.789], [7.818, 5.95, 10.734], [1.342, 9.853, 4.038], [2.756, 6.426, 9.031], [3.673, 2.918, 2.381], [7.774, 10.537, 0.535], [9.783, 4.931, 7.417], [3.181, 0.577, 8.843], [9.59, 4.363, 4.771], [9.718, 10.687, 2.605], [1.696, 7.051, 0.202], [4.608, 5.219, 3.126], [0.896, 8.172, 7.518], [9.781, 9.94, 10.029], [3.295, 0.353, 3.151], [7.372, 6.004, 7.666], [6.331, 9.435, 6.911], [5.874, 1.607, 4.956], [1.266, 4.338, 0.869], [1.317, 9.331, 9.786], [3.672, 5.351, 0.694], [9.153, 1.939, 4.309], [9.094, 8.848, 7.561], [0.701, 3.275, 6.135], [10.275, 2.89, 2.306], [10.522, 7.236, 9.753], [2.099, 5.551, 6.383], [7.642, 1.052, 2.48], [2.792, 8.693, 2.223], [2.297, 6.112, 3.271], [3.806, 8.429, 10.918], [7.651, 2.818, 0.802], [8.415, 4.925, 2.258], [4.489, 6.936, 6.86], [1.348, 3.825, 3.539], [0.289, 2.25, 9.773], [1.537, 1.75, 1.348], [6.765, 6.951, 2.201], [3.012, 3.292, 8.182], [2.76, 10.852, 0.462], [4.397, 7.757, 4.06], [0.285, 9.366, 1.341], [8.824, 7.074, 5.589], [10.121, 4.077, 10.852], [6.525, 7.97, 5.025], [2.937, 1.977, 5.54], [8.202, 3.769, 9.159], [0.084, 10.788, 8.251], [4.393, 4.079, 5.765], [7.361, 3.445, 6.588], [5.341, 1.574, 7.538], [0.567, 4.946, 9.192], [10.289, 0.847, 0.256], [9.557, 9.603, 4.839], [5.984, 1.449, 9.874], [2.694, 8.241, 5.611], [8.878, 8.292, 1.362], [6.677, 3.399, 3.526], [0.637, 1.235, 4.324], [10.27, 6.273, 1.106], [6.775, 5.366, 4.992]], "Ta": [[10.219, 3.801, 8.894], [2.877, 4.605, 2.236], [2.135, 9.101, 0.463], [5.947, 0.285, 6.245], [8.113, 8.842, 5.91], [3.481, 1.225, 1.448], [10.185, 0.776, 9.407], [10.644, 8.716, 8.689], [6.776, 5.289, 9.246], [6.991, 1.07, 0.383], [11.081, 3.06, 4.419], [4.802, 8.529, 5.92], [2.278, 0.416, 4.761], [9.563, 9.884, 0.821], [0.099, 2.626, 0.682], [2.645, 3.668, 6.44], [5.833, 6.468, 3.685], [2.192, 10.324, 8.231], [8.242, 3.099, 2.616], [7.214, 2.175, 8.378], [2.229, 7.879, 3.785], [8.487, 5.263, 6.074], [0.322, 5.822, 10.948], [2.561, 7.094, 7.328]], "Ti": [[10.89, 9.337, 3.487], [6.019, 3.443, 5.256], [3.732, 6.668, 10.572], [8.391, 6.418, 1.216], [8.539, 0.31, 3.848], [4.203, 2.19, 9.217]]}}, "run_times": ["melt and quench on the learned potential PET-MAD-S 1.6 (with VASP's single points, to correct its pressure), 6 runs (99 to 102 atoms): 5,666 to 8,362 s each on 4 vCPUs (AMD EPYC).", "r²SCAN+rVV10 relaxation in VASP, 6 runs (99 to 102 atoms): 467 to 5,455 s each on 16 vCPUs (AMD EPYC, Intel Xeon).", "r²SCAN response to a field in VASP, 4 runs (99 to 102 atoms): 1,741 to 4,110 s each on 16 vCPUs (AMD EPYC, Intel Xeon).", "r²SCAN+rVV10 force constants in VASP, 4 runs (99 to 102 atoms): 860 to 1,206 s each on 16 vCPUs (AMD EPYC).", "r²SCAN+rVV10 elastic constants in VASP, 6 runs (99 to 102 atoms): 1,045 to 1,786 s each on 16 vCPUs (AMD EPYC, Intel Xeon).", "HSE06 levels in VASP, 4 runs (99 to 102 atoms): 254 to 661 s each on 16 vCPUs (AMD EPYC).", "r²SCAN optical spectrum in VASP, 4 runs (99 to 102 atoms): 597 to 875 s each on 16 vCPUs (AMD EPYC, Intel Xeon)."]}